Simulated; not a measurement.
{"series": "Knocking Ge, kicked with any ligands of its own, off Si₀.₅Ge₀.₅(100)-(2×1), with one H on each dimer atom, along the normal, after a modification (6 in the cell, or 4.9 per nm²)", "what_changes": "the modifier, and with it the site", "about": "These values are gathered from the members' own records, and the series may have further members that aren't given here. A pair of members is compared in the methods that have both. The methods disagree on it if two put it in opposite orders, each by more than any stated margin, and it's otherwise too close to tell if one is within that margin. Signs are counted likewise. A percentage is null where the mean size is within the margin. Agreement between methods doesn't show that they're right.", "quantities": [{"quantity": "the least kick that takes it off, in eV", "methods_and_checks": ["Molecular dynamics in r²SCAN in VASP, on few k-points, with each threshold found to within 3%. Where surfaces are compared, each has one site, chosen for its few bonds to the host, and beside a foreign atom if any is. It needn't be the easiest site. A group's atoms all get the same velocity, and the threshold for a recoil of just one of them could be quite different. A sample was searched again in other functionals. Three thresholds in r²SCAN were checked against electron-beam damage. A threshold's largest part is the energy to free an atom, which was checked by 24 elements' cohesive energies, without zero-point or spin–orbit terms. In r²SCAN those are a mean of 0.36 eV (6%) off, and the differences between elements 0.51 eV (25%), of which 94% have the right sign. The three thresholds meet the marks that were set beforehand, and those differences miss theirs, of 20%. Neither check has a surface of this sort, so it's unchecked."], "members": [{"member": "H replaced by Cl: GeCl from atom 67, with 3 bonds to Ge and Si", "r²SCAN": 6.83}, {"member": "added HCl: GeH₂ from atom 69, with 2 bonds to Ge and Si", "r²SCAN": 5.68}, {"member": "added HF: GeH₂SiF₃ from atom 65, with 1 bond to Si", "note": "After a weaker kick it comes back while moving fast sideways, and might then bounce off. Its own record lists doubts.", "r²SCAN": 4.44}]}, {"quantity": "the frozen removal energy, in eV", "methods_and_checks": ["In VASP, on few k-points. The energy to take the kicked atoms far away with every atom frozen, theirs and the slab's, as single points on the r²SCAN structure. The slab and the free atoms are each neutral, and each the lowest that a few starting spins led to. The other methods start from r²SCAN's electronic states, and only rVV10 has long-range dispersion. Nothing relaxes, so it's more than a desorption energy. It can't be measured."], "members": [{"member": "H replaced by Cl: GeCl from atom 67, with 3 bonds to Ge and Si", "r²SCAN": 5.09, "r²SCAN+rVV10": 5.36, "PBEsol": 5.02, "RPBE": 4.08, "HSE06": 5.13}, {"member": "added HCl: GeH₂ from atom 69, with 2 bonds to Ge and Si", "r²SCAN": 4.41, "r²SCAN+rVV10": 4.64, "PBEsol": 4.38, "RPBE": 3.5, "HSE06": 4.36}, {"member": "added HF: GeH₂SiF₃ from atom 65, with 1 bond to Si", "note": "Its own record lists doubts.", "r²SCAN": 2.81, "r²SCAN+rVV10": 3.1, "PBEsol": 2.89, "RPBE": 2.28, "HSE06": 2.74}], "agreement": {"margin": 0.1, "all methods": {"on_each_member's_sign": {"agree": 3, "disagree": 0}, "on_each_pair's_order": {"agree": 3, "disagree": 0}}, "r²SCAN+rVV10 against r²SCAN": {"on_each_member's_sign": {"agree": 3, "disagree": 0}, "on_each_pair's_order": {"agree": 3, "disagree": 0}, "mean_difference": 0.263, "mean_absolute_difference_as_percent_of_the_mean_size": 6.4, "mean_absolute_difference_in_changes_between_members_as_percent_of_their_mean_size": 2.6}, "PBEsol against r²SCAN": {"on_each_member's_sign": {"agree": 3, "disagree": 0}, "on_each_pair's_order": {"agree": 3, "disagree": 0}, "mean_difference": -0.00667, "mean_absolute_difference_as_percent_of_the_mean_size": 1.5, "mean_absolute_difference_in_changes_between_members_as_percent_of_their_mean_size": 6.6}, "RPBE against r²SCAN": {"on_each_member's_sign": {"agree": 3, "disagree": 0}, "on_each_pair's_order": {"agree": 3, "disagree": 0}, "mean_difference": -0.817, "mean_absolute_difference_as_percent_of_the_mean_size": 19.9, "mean_absolute_difference_in_changes_between_members_as_percent_of_their_mean_size": 21.1}, "HSE06 against r²SCAN": {"on_each_member's_sign": {"agree": 3, "disagree": 0}, "on_each_pair's_order": {"agree": 3, "disagree": 0}, "mean_difference": -0.0267, "mean_absolute_difference_as_percent_of_the_mean_size": 1.3, "mean_absolute_difference_in_changes_between_members_as_percent_of_their_mean_size": 4.8}}}]}